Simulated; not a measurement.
{"material": "amorphous SiO₂/largely crystalline HfO₂ with an oxide layer of 75% Sn and 25% Mo", "family": "dipole layers between amorphous silica and largely crystalline hafnia", "design": {"dopant": "Sn", "codopant": "Mo", "share": 25}, "added_cations_1e14_per_cm2": {"Mo": 1.81, "Sn": 5.44}, "method": "Learned potentials made this structure. NEP89 quenched the two films, and PET-MAD relaxed them, and then, with every mass set to 25 u, melted the middle of the stack at 5000 K, held it at 3200 K for 4.5 ps, cooled it to 1400 K in 9 ps and then to 100 K, and relaxed it. r²SCAN at 500 eV (PAW, Γ point, dipole correction) then relaxed it for up to 12 steps, towards 0.12 eV/Å. Atoms tagged 0 stayed where the potentials put them, and those tagged 2 moved as one body. The undoped stacks' and crystalline oxides' values were calculated beforehand in the DFT code, with the same PAW files. A threshold shift is the vacuum step of a blank, which is the same stack with a layer of HfO₂, less this stack's.", "check_against_measurements": "This method missed its check: for six elements, differences between mean shifts were 0.32 V off, where 0.25 was allowed and predicting no change gives 0.44. That supports a large change's direction, and not its size. The other quantities are unchecked. No measured shift was compared for Mo. No measured shift was compared for Sn.", "limits": "There is no silicon channel, gate metal or fixed charge, and the layer was put at the interface by hand. The potentials have no explicit long-range electrostatics. PET-MAD's energies favour large dipoles more than r²SCAN's do, so it probably exaggerates differences between layers. The slab's free faces can set its gap. The melt's height is fixed by an assumed volume for each oxide, which the added thickness mostly repeats.", "note": "This is one small glass. Its step scatters from glass to glass by 0.6 to 1.2 V, depending on the layer, so only the mean of many is a prediction. A state's shares are as the DFT code divides it among the atoms, and another division would give other shares.", "zero_of_the_shifts": "The blank only adds HfO₂ to HfO₂, which should shift nothing, yet its vacuum step lies 0.26 ± 0.05 V from that of the stack with no layer, for an unknown cause. So the zero of these shifts is unsure by about that much, and those from the blank were mostly more negative than the measured ones. This layer's mean shift is negative from the blank and positive from the stack with no layer, so the calculation doesn't show which way it moves a threshold.", "threshold_shift_of_all_cells_V": {"mean": -0.128, "standard_error": 0.074, "cells": 120, "mean_from_the_stack_with_no_layer": 0.146}, "r2SCAN": {"vacuum_step_hafnia_less_silica_eV": -1.73, "slab_gap_eV": 2.195, "highest_filled_state_shares": {"O": 0.96, "Si": 0.02, "Hf": 0.0, "Sn": 0.01, "Mo": 0.0}, "lowest_empty_state_shares": {"O": 0.39, "Si": 0.0, "Hf": 0.04, "Sn": 0.01, "Mo": 0.56}, "threshold_shift_V": 0.361, "largest_force_left_eV_per_angstrom": 0.059, "dopants": {"Mo": {"effective_coordination_number": 4.69, "oxygen_bond_angstrom": 1.855, "share_of_its_oxygens_on_Si": 0.0, "share_of_its_oxygens_on_Hf": 0.7}, "Sn": {"effective_coordination_number": 5.01, "oxygen_bond_angstrom": 2.014, "share_of_its_oxygens_on_Si": 0.35, "share_of_its_oxygens_on_Hf": 0.35}}, "Si_O_Si_bridges": 44, "oxygens_on_one_Si": 8, "O_O_bonds": 0}, "structure_from_the_learned_potentials": {"cell_angstrom": [10.5, 10.5, 30.0], "elements": "O O Si O O O O Si Si O O Si O O O Si O O Si Si Si O O Si O O O Si O O Si Si O O O O O Si Si O O O Si Si O O Si O O Si O O O O O O O O O Si O Si Si O O O O Si Si O O Si Hf O O O Hf Hf O O O Hf O Hf O Hf Hf O O Hf Hf O O O O Hf O O O O Hf Hf O Hf Hf O O O O O O O O O Hf Hf Hf Hf O O O O O Hf O O Hf O O O O Hf O O O Hf Hf O O O Hf O O O Sn O O Sn O O Mo O O O Mo O Sn O O Sn O O O Sn O O Sn O O O", "tags": "10001011101011000110110111110011001110110101000100010101111001010000100011221212111121222222212221121212211211221112122212211111111212221122122111111111111111111111111111", "positions_angstrom": [[2.37, 3.834, 11.317], [0.514, 7.755, 8.158], [7.578, 5.099, 6.197], [5.448, 2.96, 7.551], [1.203, 1.884, 12.696], [6.96, 9.418, 5.98], [1.801, 10.192, 14.237], [9.643, 4.842, 11.074], [2.728, 0.489, 9.676], [1.35, 4.02, 5.613], [0.053, 6.246, 16.281], [0.034, 3.964, 6.597], [1.516, 1.477, 10.136], [5.156, 8.502, 11.226], [3.249, 5.728, 5.843], [6.077, 6.374, 8.451], [7.47, 6.648, 5.623], [9.814, 5.931, 9.842], [1.259, 2.652, 11.242], [3.808, 7.034, 6.607], [7.52, 2.734, 11.565], [4.285, 4.105, 9.712], [5.039, 7.69, 5.778], [8.583, 10.482, 12.172], [3.083, 8.309, 15.848], [8.112, 10.164, 10.634], [10.42, 3.423, 10.779], [5.313, 6.876, 11.331], [6.71, 7.757, 7.884], [0.316, 5.029, 7.788], [7.891, 0.724, 9.408], [4.295, 9.608, 12.056], [4.504, 6.445, 7.981], [2.979, 3.756, 7.684], [8.439, 1.606, 12.339], [3.262, 10.304, 11.03], [7.726, 9.49, 13.117], [4.164, 3.02, 8.508], [2.47, 8.681, 14.375], [10.154, 10.226, 12.586], [4.05, 3.232, 5.36], [1.992, 5.874, 9.556], [5.555, 2.891, 5.945], [0.653, 0.589, 13.53], [9.461, 0.794, 8.791], [3.743, 1.508, 8.916], [9.966, 0.881, 7.261], [7.384, 2.131, 10.048], [0.534, 10.145, 6.949], [2.902, 4.169, 6.093], [2.411, 9.718, 8.688], [6.164, 6.354, 10.047], [6.595, 4.036, 5.433], [8.146, 4.235, 11.426], [0.008, 2.388, 6.985], [6.754, 1.324, 14.498], [6.151, 6.557, 12.678], [3.886, 6.096, 11.334], [3.63, 8.728, 13.239], [0.559, 6.25, 8.799], [9.084, 4.483, 6.031], [5.523, 1.691, 13.504], [1.488, 8.949, 7.603], [6.112, 2.76, 12.395], [8.576, 0.774, 6.451], [6.12, 1.372, 5.77], [6.996, 5.216, 7.732], [7.029, 0.372, 6.706], [3.094, 5.0, 10.434], [2.605, 8.134, 6.717], [6.599, 0.377, 8.33], [6.583, 7.89, 6.259], [1.725, 2.306, 18.743], [2.867, 9.112, 20.933], [6.519, 5.611, 24.632], [1.6, 0.363, 22.826], [4.136, 4.029, 20.574], [2.711, 9.11, 23.108], [2.263, 2.71, 16.605], [9.377, 3.862, 22.627], [5.327, 5.885, 20.663], [1.415, 5.557, 19.514], [5.696, 2.796, 17.033], [9.409, 3.8, 20.483], [4.077, 2.113, 24.596], [1.617, 8.984, 18.978], [0.124, 0.36, 24.213], [4.13, 0.364, 22.632], [9.325, 2.113, 24.587], [2.714, 2.113, 23.117], [7.961, 5.61, 23.104], [9.324, 5.616, 24.583], [6.52, 9.106, 24.632], [0.363, 2.366, 20.416], [1.268, 2.111, 24.64], [5.376, 0.358, 24.217], [4.127, 3.86, 22.633], [8.361, 9.285, 21.057], [1.43, 0.416, 19.571], [6.846, 3.859, 22.825], [4.126, 7.476, 20.278], [5.374, 7.358, 24.21], [0.109, 5.522, 20.979], [5.375, 3.859, 24.218], [7.963, 2.11, 23.11], [8.16, 3.986, 18.815], [8.068, 5.516, 20.912], [1.597, 3.861, 22.826], [2.446, 7.156, 18.971], [3.538, 1.448, 18.394], [9.374, 7.36, 22.621], [6.847, 0.36, 22.822], [5.138, 7.02, 18.37], [4.271, 2.242, 14.389], [6.854, 2.37, 18.494], [0.122, 3.861, 24.215], [7.028, 9.49, 19.528], [2.711, 5.613, 23.11], [1.267, 5.614, 24.634], [9.379, 0.365, 22.625], [2.877, 5.673, 21.016], [4.125, 7.358, 22.626], [6.52, 2.107, 24.636], [4.036, 0.287, 20.158], [8.39, 2.022, 20.884], [0.423, 9.465, 17.383], [10.006, 0.443, 20.644], [5.767, 3.754, 19.531], [0.221, 4.158, 18.555], [2.75, 4.05, 19.092], [3.655, 9.342, 18.591], [0.122, 7.36, 24.207], [5.4, 9.064, 20.56], [1.594, 7.361, 22.815], [4.077, 9.109, 24.582], [7.961, 9.11, 23.102], [6.731, 5.695, 19.235], [1.128, 4.493, 14.428], [6.845, 7.36, 22.815], [1.269, 9.108, 24.632], [9.336, 7.303, 20.538], [9.326, 9.112, 24.578], [4.075, 5.614, 24.588], [7.904, 1.201, 17.096], [4.722, 8.544, 16.981], [8.737, 6.713, 14.486], [7.65, 7.521, 19.427], [6.812, 10.376, 15.784], [6.566, 9.338, 17.587], [0.113, 1.719, 17.372], [9.627, 0.211, 17.1], [10.245, 5.663, 12.286], [0.212, 8.841, 20.408], [5.143, 0.327, 12.68], [9.489, 5.337, 17.336], [10.178, 6.623, 18.756], [7.264, 7.698, 13.782], [7.849, 5.97, 17.297], [10.403, 1.276, 14.845], [0.098, 6.158, 14.124], [8.836, 9.796, 15.782], [4.783, 0.022, 16.167], [5.995, 0.855, 19.577], [0.616, 2.993, 15.509], [6.145, 8.48, 15.225], [3.285, 2.121, 20.909], [4.096, 1.889, 16.366], [9.008, 10.457, 18.896], [1.324, 7.643, 13.973], [9.44, 3.877, 16.253]]}, "structure_after_r2SCAN": {"cell_angstrom": [10.5, 10.5, 30.0], "elements": "O O Si O O O O Si Si O O Si O O O Si O O Si Si Si O O Si O O O Si O O Si Si O O O O O Si Si O O O Si Si O O Si O O Si O O O O O O O O O Si O Si Si O O O O Si Si O O Si Hf O O O Hf Hf O O O Hf O Hf O Hf Hf O O Hf Hf O O O O Hf O O O O Hf Hf O Hf Hf O O O O O O O O O Hf Hf Hf Hf O O O O O Hf O O Hf O O O O Hf O O O Hf Hf O O O Hf O O O Sn O O Sn O O Mo O O O Mo O Sn O O Sn O O O Sn O O Sn O O O", "tags": "10001011101011000110110111110011001110110101000100010101111001010000100011221212111121222222212221121212211211221112122212211111111212221122122111111111111111111111111111", "positions_angstrom": [[2.405, 3.872, 11.31], [0.514, 7.755, 8.158], [7.578, 5.099, 6.197], [5.448, 2.96, 7.551], [1.147, 1.985, 12.66], [6.96, 9.418, 5.98], [1.709, 10.336, 14.21], [9.575, 4.982, 11.032], [2.671, 0.531, 9.652], [1.35, 4.02, 5.613], [0.246, 6.505, 16.096], [0.034, 3.964, 6.597], [1.481, 1.573, 10.093], [5.107, 8.584, 11.178], [3.249, 5.728, 5.843], [6.077, 6.374, 8.451], [7.47, 6.648, 5.623], [9.771, 6.005, 9.772], [1.244, 2.751, 11.212], [3.808, 7.034, 6.607], [7.474, 2.864, 11.411], [4.302, 4.126, 9.696], [5.039, 7.69, 5.778], [8.5, 10.637, 12.149], [3.014, 8.545, 15.808], [8.055, 10.244, 10.632], [10.424, 3.591, 10.828], [5.305, 6.961, 11.307], [6.71, 7.757, 7.884], [0.316, 5.029, 7.788], [7.886, 0.763, 9.37], [4.286, 9.738, 11.986], [4.504, 6.445, 7.981], [2.979, 3.756, 7.684], [8.374, 1.763, 12.248], [3.152, 10.359, 11.03], [7.6, 9.711, 13.129], [4.164, 3.02, 8.508], [2.457, 8.867, 14.31], [10.051, 10.358, 12.602], [4.05, 3.232, 5.36], [1.984, 5.886, 9.567], [5.555, 2.891, 5.945], [0.573, 0.727, 13.503], [9.461, 0.794, 8.791], [3.743, 1.508, 8.916], [9.966, 0.881, 7.261], [7.413, 2.219, 9.915], [0.534, 10.145, 6.949], [2.902, 4.169, 6.093], [2.411, 9.718, 8.688], [6.169, 6.404, 10.05], [6.595, 4.036, 5.433], [8.086, 4.356, 11.3], [0.008, 2.388, 6.985], [6.674, 1.628, 14.304], [6.141, 6.701, 12.675], [3.902, 6.142, 11.315], [3.69, 8.968, 13.269], [0.559, 6.25, 8.799], [9.084, 4.483, 6.031], [5.442, 1.902, 13.278], [1.488, 8.949, 7.603], [6.029, 2.939, 12.154], [8.576, 0.774, 6.451], [6.12, 1.372, 5.77], [6.996, 5.216, 7.732], [7.029, 0.372, 6.706], [3.121, 5.033, 10.418], [2.605, 8.134, 6.717], [6.599, 0.377, 8.33], [6.583, 7.89, 6.259], [1.76, 2.761, 18.514], [2.91, 9.598, 20.706], [6.571, 6.112, 24.384], [1.652, 0.864, 22.578], [4.164, 4.527, 20.309], [2.763, 9.611, 22.86], [2.256, 3.078, 16.362], [9.428, 4.363, 22.379], [5.374, 6.346, 20.472], [1.437, 6.043, 19.261], [5.678, 3.183, 16.698], [9.431, 4.266, 20.239], [4.128, 2.614, 24.348], [1.661, 9.473, 18.719], [0.176, 0.861, 23.965], [4.182, 0.865, 22.384], [9.377, 2.614, 24.339], [2.766, 2.614, 22.868], [8.013, 6.112, 22.856], [9.376, 6.117, 24.335], [6.572, 9.607, 24.384], [0.396, 2.842, 20.174], [1.32, 2.612, 24.392], [5.427, 0.859, 23.969], [4.179, 4.361, 22.384], [8.42, 9.788, 20.815], [1.493, 0.888, 19.344], [6.898, 4.36, 22.577], [4.159, 7.957, 20.087], [5.426, 7.859, 23.962], [0.152, 6.017, 20.728], [5.426, 4.36, 23.97], [8.014, 2.611, 22.861], [8.172, 4.443, 18.569], [8.115, 6.0, 20.659], [1.649, 4.362, 22.578], [2.471, 7.647, 18.77], [3.569, 1.9, 18.146], [9.426, 7.861, 22.372], [6.899, 0.861, 22.574], [5.145, 7.445, 18.193], [4.171, 2.461, 14.119], [6.836, 2.858, 18.174], [0.174, 4.362, 23.967], [7.07, 10.0, 19.31], [2.763, 6.114, 22.862], [1.318, 6.115, 24.386], [9.43, 0.866, 22.377], [2.912, 6.158, 20.764], [4.177, 7.86, 22.378], [6.571, 2.608, 24.388], [4.082, 0.77, 19.923], [8.422, 2.518, 20.661], [0.437, 9.976, 17.147], [10.05, 0.917, 20.394], [5.728, 4.277, 19.15], [0.205, 4.632, 18.325], [2.749, 4.525, 18.852], [3.696, 9.815, 18.38], [0.174, 7.862, 23.959], [5.445, 9.559, 20.329], [1.645, 7.862, 22.567], [4.129, 9.61, 24.334], [8.013, 9.611, 22.854], [6.757, 6.186, 19.018], [0.97, 4.622, 14.101], [6.897, 7.861, 22.567], [1.32, 9.609, 24.384], [9.375, 7.798, 20.281], [9.378, 9.613, 24.329], [4.127, 6.115, 24.339], [7.889, 1.601, 16.816], [4.708, 8.914, 16.808], [8.786, 7.063, 14.494], [7.674, 8.025, 19.21], [6.784, 10.671, 15.562], [6.53, 9.787, 17.405], [0.075, 2.223, 17.207], [9.612, 0.652, 16.806], [9.987, 5.956, 12.216], [0.254, 9.324, 20.136], [5.154, 0.506, 12.472], [9.506, 5.75, 17.117], [10.182, 7.102, 18.501], [7.23, 7.876, 13.755], [7.889, 6.448, 17.106], [10.342, 1.479, 14.822], [0.091, 6.398, 13.995], [8.778, 10.074, 15.641], [4.732, 0.337, 15.911], [6.026, 1.365, 19.305], [0.518, 3.295, 15.396], [6.104, 8.708, 15.156], [3.335, 2.617, 20.654], [4.075, 2.221, 16.11], [9.04, 10.964, 18.653], [1.425, 7.773, 13.767], [9.351, 4.298, 16.017]]}, "run_times": ["melt and quench of 2 cells with the learned potential PET-MAD, 64 runs (170 atoms): 3,435 to 5,877 s each on 4 vCPUs (AMD EPYC, Intel Xeon).", "r²SCAN relaxation, 128 runs (170 atoms): 149 to 1,060 s each on 16 vCPUs (AMD EPYC, Intel Xeon).", "HSE06 single point, 3 runs (170 atoms): 478 to 799 s each on 16 vCPUs (AMD EPYC, Intel Xeon)."]}